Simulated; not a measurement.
{"formula": "LaAsS", "space_group": "Pnma", "property": "Raman spectrum", "method": {"name": "harmonic modes at Γ, from force constants by perturbation theory in r²SCAN", "program": "The DFT code, with our own scripts for the modes and their symmetries", "known_error": "In our tests on 8 metals, half of 23 measured Raman lines were met within 2.1%, but three were 13 to 15% off."}, "notes": ["Only a few kinds of bond are examined in naming a mode's motion, so it may also stretch others.", "The lines' areas aren't calculated.", "The k-points can move a metal's low modes far: in our tests a denser mesh raised one by half in one metal, and made a large imaginary one real in another."], "caution": "Some of these results are doubtful; see the notes after them.", "values": {"lines_allowed_by_symmetry": 18, "strongest_line_cm-1": null, "strongest_line_percent_of_area": null, "strongest_line_efficiency_1e-9_per_cm_per_sr": null, "total_efficiency_1e-9_per_cm_per_sr": null, "lines": [{"frequency_cm-1": 46, "symmetry": "Ag", "kinetic_energy_and_motion": "La 79%, S 19%"}, {"frequency_cm-1": 48, "symmetry": "B3g", "kinetic_energy_and_motion": "La 82%, S 18%"}, {"frequency_cm-1": 75, "symmetry": "B2g", "kinetic_energy_and_motion": "La 89%"}, {"frequency_cm-1": 76, "symmetry": "B1g", "kinetic_energy_and_motion": "La 91%"}, {"frequency_cm-1": 95, "symmetry": "B2g", "kinetic_energy_and_motion": "La 80%, S 20%"}, {"frequency_cm-1": 136, "symmetry": "Ag", "kinetic_energy_and_motion": "As 96%"}, {"frequency_cm-1": 136, "symmetry": "B2g", "kinetic_energy_and_motion": "As 97%"}, {"frequency_cm-1": 139, "symmetry": "Ag", "kinetic_energy_and_motion": "La 97%"}, {"frequency_cm-1": 145, "symmetry": "B3g", "kinetic_energy_and_motion": "As 99%; stretches As–As"}, {"frequency_cm-1": 146, "symmetry": "B1g", "kinetic_energy_and_motion": "As 100%; stretches As–As"}, {"frequency_cm-1": 208, "symmetry": "Ag", "kinetic_energy_and_motion": "S 48%, As 42%"}, {"frequency_cm-1": 212, "symmetry": "B2g", "kinetic_energy_and_motion": "As 98%; stretches As–As"}, {"frequency_cm-1": 212, "symmetry": "B3g", "kinetic_energy_and_motion": "S 81%, La 18%"}, {"frequency_cm-1": 216, "symmetry": "Ag", "kinetic_energy_and_motion": "As 58%, S 33%"}, {"frequency_cm-1": 227, "symmetry": "Ag", "kinetic_energy_and_motion": "S 99%"}, {"frequency_cm-1": 233, "symmetry": "B1g", "kinetic_energy_and_motion": "S 91%"}, {"frequency_cm-1": 237, "symmetry": "B2g", "kinetic_energy_and_motion": "S 90%"}, {"frequency_cm-1": 263, "symmetry": "B2g", "kinetic_energy_and_motion": "S 80%, La 20%"}], "optical_modes_by_where_symmetry_allows_them": {"Raman": "6Ag + 3B1g + 6B2g + 3B3g", "infrared": "5B1u + 2B2u + 5B3u", "neither Raman nor infrared": "3Au"}}, "structure": {"cell": {"a": 17.784, "b": 3.975, "c": 4.083}, "sites": [["La", "4c", 0.1464, 0.25, 0.2305], ["As", "4c", 0.0025, 0.25, 0.6965], ["S", "4c", 0.3142, 0.25, 0.2335]], "relaxed_in": "r²SCAN", "starting_structure": "a calculated one from the Materials Project"}, "ground_state": {"method": "r²SCAN", "program": "dft", "energy_above_hull_meV_per_atom": 0, "magnetic_order": "none"}, "notes_on_the_results": {"notes": ["In r²SCAN the crystal has no gap, so any laser would be in resonance.", "A separate calculation of its harmonic spectrum, by frozen waves, found no imaginary mode at its own wavevectors.", "The remaining notes are on the crystal's structure and ground state.", "Learned potentials relaxed some other structures of this formula and put them higher, and DFT didn't calculate them, so one may still be lower.", "The ground state's bands, in r²SCAN, touch or overlap only slightly, and that functional can close a real gap."]}, "run_times": {"this_property": ["r²SCAN DFPT Γ-point phonons with their ground state (12 atoms, 288 k-points): 17 min on 16 vCPUs (AMD EPYC)."]}}